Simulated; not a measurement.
{"formula": "VRh5Ir6", "space_group": "Immm", "property": "relaxed structure and formation energy", "method": {"name": "r²SCAN", "program": "dft", "known_error": "On alloys and other crystals with few anions or none in our tests, it missed measured formation enthalpies by 0.05 eV per atom and volumes by 1.5% on average. Its competing phases and elements may have used any of our builds. Put on one zero, their energies agreed within 0.13 meV per atom in nine of ten, but about one magnetic run in fifty ended in another state."}, "notes": ["A learned potential took the relaxation's first steps, and DFT finished it. No distortion of lower symmetry was looked for, except any that an order of spins or orbitals brings, so the crystal may be unstable against one.", "The values with spin–orbit coupling rest on a further run, with no atom moved. All the others leave it out.", "The hull is built from a list of measured and predicted phases of these elements, in the same method. Most of those were relaxed by a learned potential and then loosely by DFT, which in a few left the potential's cell as it was.", "In our tests the cohesive energies of 22 transition metals missed by 0.4 eV per atom on average, and a compound carries its elements' errors in proportion.", "The states at the Fermi level are averaged over about 0.1 eV.", "A label such as Rh1 counts that element's sites, in the structure's order.", "The formation energy is relative to bcc V, fcc Rh and fcc Ir.", "Our list of phases has no other structure of this formula, so none was compared."], "structure": {"cell": {"a": 3.815, "b": 7.634, "c": 11.429}, "sites": [["V", "2a", 0, 0, 0], ["Rh", "2d", 0.5, 0, 0.5], ["Rh", "4i", 0, 0, 0.336], ["Rh", "4j", 0.5, 0, 0.1624], ["Ir", "4h", 0, 0.2554, 0.5], ["Ir", "8l", 0, 0.2471, 0.1655]], "relaxed_in": "r²SCAN", "before_relaxation": {"source": "a calculated one from the Alexandria database", "space_group": "Immm", "cell": {"a": 3.85, "b": 7.7, "c": 11.532}, "sites": [["V", "2a", 0, 0, 0], ["Rh", "2d", 0.5, 0, 0.5], ["Rh", "4i", 0, 0, 0.3358], ["Rh", "4j", 0.5, 0, 0.1622], ["Ir", "4h", 0, 0.2554, 0.5], ["Ir", "8l", 0, 0.247, 0.1655]]}}, "values": {"formation_energy_eV_per_atom": -0.17, "energy_above_hull_meV_per_atom": 32, "cohesive_energy_eV_per_atom": 6.39, "band_gap_eV": 0.0, "states_at_fermi_level_per_eV_per_atom": 0.96, "unenhanced_sommerfeld_coefficient_mJ_per_K2_per_mol_of_atoms": 2.27, "density_g_per_cm3": 17.15, "volume_Å3_per_atom": 13.87, "magnetic_order": "none", "formation_energy_with_spin_orbit_eV_per_atom": -0.178, "band_gap_with_spin_orbit_eV": 0.0, "states_at_fermi_level_with_spin_orbit_per_eV_per_atom": 0.96, "dimensions_of_bonding": 3, "is_polar": false, "nearest_neighbours_Å": {"Rh–Ir": 2.63, "V–Rh": 2.66, "Rh–Rh": 2.67, "V–Ir": 2.67}, "neighbours": {"V": "4 Rh at 2.66 Å and 8 Ir at 2.67 Å [cuboctahedron]", "Rh1": "4 Rh at 2.67 Å and 8 Ir (4 at 2.70 and 4 at 2.73 Å) [cuboctahedron]", "Rh2": "4 Rh (2 at 2.67 and 2 at 2.75 Å) and 8 Ir (2 at 2.70 and 6 at 2.71 Å) [cuboctahedron]", "Rh3": "8 Ir (2 at 2.63, 4 at 2.68 and 2 at 2.76 Å), 2 V at 2.66 Å and 2 Rh at 2.75 Å [cuboctahedron]", "Ir1": "6 Rh (2 at 2.63, 2 at 2.70 and 2 at 2.73 Å), 2 V at 2.67 Å and 4 Ir at 2.69 Å [cuboctahedron]", "Ir2": "1 V at 2.67 Å, 7 Rh at 2.68 to 2.76 Å and 4 Ir (2 at 2.69 and 2 at 2.71 Å) [cuboctahedron]"}, "shortest_distances_of_other_pairs_Å": {"V–V": 3.82}, "lowest_mixture_of_other_formulas": [{"formula": "Rh2Ir", "space_group": "Immm", "share_of_atoms": 0.542, "formation_energy_eV_per_atom": -0.025, "structure_is_from": "Alexandria"}, {"formula": "VIr3", "space_group": "P6_3/mmc", "share_of_atoms": 0.333, "formation_energy_eV_per_atom": -0.554, "structure_is_from": "the Materials Project"}, {"formula": "Rh4Ir5", "space_group": "I4/mmm", "share_of_atoms": 0.125, "formation_energy_eV_per_atom": -0.028, "structure_is_from": "OQMD"}], "energy_above_that_mixture_meV_per_atom": 32}, "notes_on_the_results": {"notes": ["The VIr₃ in the mixture lies 19 meV per atom below a measured form, which is in space group Pm-3m (COD 1538096).", "No lower state came from starting with parallel or opposed spins."]}, "run_times": {"relaxation_and_ground_state": ["The learned potential PET-OMat, first guess at the structure, which DFT may not use (12 atoms): 9 s on 4 vCPUs (Intel Xeon).", "r²SCAN single point, 17 runs (12 atoms): from 11 s (189 k-points, light settings) to 40 s (189 k-points, spin-polarised, light settings) on 4 vCPUs (AMD EPYC), summing to 6.4 min.", "r²SCAN single point, 3 runs (24 atoms, spin-polarised, light settings): from 19 s (144 k-points) to 41 s (160 k-points) on 16 vCPUs, summing to 94 s.", "r²SCAN relaxation, 2 runs (12 atoms): 9 s (288 k-points, 5 steps) and 14 s (540 k-points, 4 steps) on 16 vCPUs (AMD EPYC).", "r²SCAN single point with band energies (12 atoms, 288 k-points, bands at 192 k-points): 15 s on 16 vCPUs (AMD EPYC).", "r²SCAN single point with density of states (12 atoms, 135 k-points, 1,080-point k-mesh for the density of states): 12 s on 16 vCPUs (AMD EPYC).", "r²SCAN+SOC single point with density of states (12 atoms, 135 k-points, 1,080-point k-mesh for the density of states): 30 s on 16 vCPUs (AMD EPYC).", "Together these used 73 vCPU-minutes."]}}